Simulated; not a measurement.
{"fragment": "MoOCl", "formula": "MoOCl", "face": "Mo₃Si(110)", "about": "Part of a network of reactions for the thermal atomic layer deposition of Mo3Si on itself. The slab was cut from the crystal at rev-vdW-DF2's lattice (a = 4.891 Å), and is 6.7 Å thick, with its lowest 44% of atoms held and Si outermost. In rev-vdW-DF2 it had the lowest surface energy of 15 endings of 5 low-index faces that aren't polar, each in its smallest cell, at chemical potentials midway between those of the film's equilibria with its two neighbouring solids. In rev-vdW-DF2's tests of this slab with Cl, CO and an adatom, a finer k-mesh than the energies' moved an energy of adsorption by up to 0.008 eV (0.5%), a wider cell (where the site was the same) by 0.005 eV (0.3%), and more held layers by 0.05 eV (3.1%), where the percentages are of those energies' mean size.", "method": "Plane-wave PAW DFT. rev-vdW-DF2 made the structures and vibrations, from starts that learned potentials proposed, and r²SCAN+rVV10, optB88-vdW and RPBE are single points on those structures. optB88-vdW is close kin to rev-vdW-DF2, so their agreement shows little, and RPBE has no dispersion, so it binds large fragments too weakly. A star marks what is adsorbed. Each fragment is alone in its cell on a clean face, where a film that grows is crowded and rough. Energies are electronic, with no zero-point energy unless they say so. The slab is Mo48Si24, with its lowest 32 atoms held, in a cell of 1.35 nm² by 22.5 Å, with a dipole correction. Its k-mesh is 2×2 shifted for structures and 3×3 shifted for energies, which are extrapolated from a Gaussian smearing of 0.2 eV. Each energy had a search for lower electronic states. rev-vdW-DF2's also tested for a magnet, and the other methods have spin only where it found one. Free molecules and solids were relaxed in rev-vdW-DF2 too, in cells and meshes of their own, and each method has one cutoff for them and the slab. Atoms count as bonded within 1.22 times the sum of their covalent radii plus 0.1 Å, and hollows of different stacking aren't told apart. Wavenumbers are with the slab held still, so by the reduced mass the stretch of a bond to one of its atoms is too low, by up to about half where that atom is much the lighter.", "search": "The learned potential PET-MAD relaxed 112 starts, which were made by docking it at random sites. It then tried 64 changes to the lowest. Another learned potential relaxed 144 more starts. DFT relaxed 5 of the proposed structures.", "known_errors": ["Against 9 binding energies of H, O and small molecules on Ru, Rh and Ir, derived from measurements, the mean absolute error was 0.33 eV (29% of the mean size) in rev-vdW-DF2, 0.49 (43%) in r²SCAN+rVV10, 0.33 (29%) in optB88-vdW and 0.29 (25%) in RPBE. In rev-vdW-DF2, all of them were too strong. RPBE's error is mostly that of NH₃ and two alkanes, which it binds too weakly or not at all. In rev-vdW-DF2, 7 differences between them of over 0.2 eV (0.61 on average) were 25% off, and 100% had the right sign. So rev-vdW-DF2 missed our pass mark (0.2 eV and 25%, with differences under 50% off and 85% right in sign). Trends between faces are barely tested. No measured case had a halogen, a precursor or a large ligand, or was on Mo or a compound.", "In all 26 whole reactions that were checked against tabulated enthalpies (of metal halides, carbonyls and RuO₄), all four methods put the way from the gaseous precursor to the film too far uphill, by a mean 1.6 to 1.9 eV a molecule (47% to 57% of the mean size). Their spread doesn't show this error, and how it's shared among the steps is unknown.", "A random 75 early fragments were searched again, about three times as hard and from another seed. In rev-vdW-DF2 that found a state over 0.1 eV lower (3% of a mean formation energy) in 6 of them, by at most 0.8 eV. The larger ones among them had had about 50 to 65 starts on PET-MAD, where later ones have 112."], "first_starts_that_became_something_else_on_PET-MAD": {"MoCl* + O*": 2, "MoO* + Cl*": 1}, "adsorption_energy_eV": {"reaction": "MoOCl(g) → MoOCl*", "unpaired_electrons_in_the_gas": 3, "rev-vdW-DF2": -5.2, "r²SCAN+rVV10": -5.09, "optB88-vdW": -5.09, "RPBE": -3.94, "range": "1.26 eV, 26% of their mean size (0.11 eV without RPBE)", "signs": "agree"}, "formation_energy_eV": {"reaction": "Mo(solid) + HCl(g) + H2O(g) → MoOCl* + 1.5 H2(g)", "rev-vdW-DF2": -1.75, "r²SCAN+rVV10": -1.82, "optB88-vdW": -1.92, "RPBE": -1.19, "range": "0.73 eV, 44% of their mean size (0.17 eV without RPBE)", "signs": "agree"}, "desorption": {"about": "Whole, by detailed balance with an ideal gas, assuming that every collision sticks with no barrier, on 15 sites a nm². It may react sooner. The adsorbate's atoms vibrate harmonically on a rigid slab, with imaginary modes and those under 50 cm⁻¹ raised to that, which understates the entropy of what is loosely bound.", "°C": [200, 300, 400], "rev-vdW-DF2_zero_point_change_on_adsorbing_eV": 0.04, "free_energy_of_adsorption_at_10_Pa_eV": {"rev-vdW-DF2": [-3.76, -3.47, -3.18], "r²SCAN+rVV10": [-3.65, -3.36, -3.07], "optB88-vdW": [-3.64, -3.35, -3.07], "RPBE": [-2.49, -2.2, -1.92]}, "log10_rate_constant_per_s": {"rev-vdW-DF2": [-36.2, -26.7, -20.1], "r²SCAN+rVV10": [-35.0, -25.8, -19.3], "optB88-vdW": [-35.0, -25.7, -19.2], "RPBE": [-22.7, -15.6, -10.6], "range": [13.5, 11.1, 9.5], "range_without_RPBE": [1.2, 1.0, 0.9]}}, "in_rev-vdW-DF2": {"bonded": "Mo to 3 Mo and 2 Si; O to 1 Mo and 1 Si", "bonds_to_the_slab_Å": {"Mo1–Si(s)": [2.47, 2.52], "Mo1–Mo(s)": [2.69, 2.77, 3.12], "O3–Si(s)": [1.74], "O3–Mo(s)": [2.24]}, "own_bonds_Å": {"Mo1–Cl2": 2.29, "Mo1–O3": 2.0}, "bader_charge_e": -0.98, "bader_charges_e": {"Mo1": 0.86, "Cl2": -0.52, "O3": -1.33}, "work_function_eV": {"clean": 4.7, "with_it": 5.06}, "d_band_centre_of_the_bonded_atoms_when_clean_eV": -0.36, "largest_move_of_a_slab_atom_Å": 0.14, "wavenumbers_cm-1": "47 61 107 167 187 245 363 419 525", "poses_and_their_eV_above_it_on_the_structures_mesh": [["Mo to 3 Mo and 2 Si; O to 1 Mo and 1 Si", 0.0], ["Mo to 3 Mo and 3 Si; O to 1 Si", 0.02], ["Mo to 3 Mo and 2 Si; Cl to 1 Mo; O to 1 Mo and 1 Si", 0.16], ["Mo to 3 Mo and 2 Si; Cl to 1 Mo; O to 1 Mo", 0.27]], "structure_Å": "Mo1 0.00 0.00 1.03; Cl2 1.13 -0.02 3.02; O3 -2.00 -0.13 1.15; Mo(s) -1.09 1.34 -1.57; Mo(s) 0.91 -0.09 -1.58; Mo(s) -1.58 -1.42 -0.63; Si(s) 0.91 2.09 0.08; Si(s) 0.85 -2.18 0.09; Si(s) -3.17 0.59 0.08"}, "run_times": ["a search for a fragment's poses with the learned potential PET-MAD (75 atoms): 342 s on 16 vCPUs (AMD EPYC).", "relaxations with a learned potential, and not DFT (75 atoms): 18 s on one shared H100.", "rev-vdW-DF2 relaxation of a slab, 6 runs (72 to 75 atoms): 31 to 171 s each on 16 vCPUs (AMD EPYC).", "rev-vdW-DF2 single point on a slab, with a search for lower electronic states, 4 runs (72 to 75 atoms): 19 to 360 s each on 16 vCPUs (AMD EPYC).", "r²SCAN+rVV10 single point on a slab, with a search for lower electronic states, 2 runs (72 to 75 atoms): 95 to 127 s each on 16 vCPUs (AMD EPYC).", "optB88-vdW single point on a slab, with a search for lower electronic states, 2 runs (72 to 75 atoms): 30 to 49 s each on 16 vCPUs (AMD EPYC).", "RPBE single point on a slab, with a search for lower electronic states, 2 runs (72 to 75 atoms): 39 to 46 s each on 16 vCPUs (AMD EPYC).", "rev-vdW-DF2 force constants of an adsorbate by finite differences in the DFT code (75 atoms): 407 s on 16 vCPUs (AMD EPYC)."]}